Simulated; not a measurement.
{"formula": "La4BiNS2", "space_group": "Cmcm", "property": "optical response and colour of a metal", "method": {"name": "r²SCAN+rVV10", "program": "dft", "known_error": "In our tests on 21 metals, its reflectance near 633 nm missed the measured one by 4 percentage points in the median, but by 19 to 28 in copper, TiN and AuAl₂, and in an earlier test by 38 in VN."}, "notes": ["The spectrum is that of independent particles, without local fields or spin–orbit coupling. The free electrons' damping isn't calculated, but taken as 0.1 eV. The transitions between bands are smeared by 0.1 eV, and their lifetimes, which would smooth peaks and dips, are left out.", "A reflectance is a flat surface's at normal incidence, and the colour is that of its mirror reflection in daylight. They and ε are means over polarisations. The film is free-standing and has that mean ε, and the sunlight is AM1.5G. The sphere is far smaller than the wavelength, and a value for a range is a mean over photon energy.", "r²SCAN+rVV10 misplaces the f levels of La, so the transitions from or to them are unreliable.", "The lowest plasmon is taken as the first energy at which ε₁ rises through zero with an ε₂ under 2, or under 5 if that zero is sharp. The strongest peak of energy loss can lie far higher. Over 8 eV ε₁ often grazes zero, so the plasmon can be many eV wide, and another zero could have counted. Its energy hasn't been tested against measurement."], "structure": {"cell": {"a": 4.251, "b": 14.237, "c": 14.487}, "sites": [["La", "4a", 0, 0, 0], ["La", "4c", 0, 0.4234, 0.25], ["La", "8f", 0, 0.26, 0.6238], ["Bi", "4c", 0, 0.1049, 0.25], ["N", "4c", 0, 0.8366, 0.25], ["S", "8f", 0, 0.3692, 0.0547]], "relaxed_in": "r²SCAN+rVV10", "starting_structure": "a calculated one from the Alexandria database"}, "values": {"unscreened_plasma_energy_of_free_electrons_eV": 2.07, "least_unscreened_plasma_energy_over_polarisations_eV": 1.22, "polarisation_of_plasmon_and_onset": "along b", "lowest_plasmon_eV": 12.09, "interband_onset_eV": null, "reflectance_percent": {"450 nm": 32, "550 nm": 29, "633 nm": 26, "650 nm": 26}, "permittivity_at_633_nm": {"ε1": 6.5, "ε2": 5.2}, "interband_ε2": {"0.5 eV": 31, "0.75 eV": 14, "1 eV": 7.6, "1.25 eV": 7.3, "1.5 eV": 4.9, "2 eV": 5.1, "3 eV": 7.7, "5 eV": 6.1}, "colour_CIELAB": {"L*": 60, "a*": -2, "b*": -5, "C*": 5}, "sunlight_absorbed_by_an_opaque_piece_percent": 65, "daylight_through_a_10_nm_film_percent": 53, "width_of_hyperbolic_range_eV": 0.17, "absorption_of_a_small_sphere_in_water_um2_per_um3": {"400 to 700 nm": 12, "700 to 1350 nm": 12}, "mean_interband_ε2_from_800_to_2500_nm": 11}, "ground_state": {"method": "r²SCAN+rVV10", "program": "dft", "energy_above_hull_meV_per_atom": 86, "magnetic_order": "none"}, "notes_on_the_results": {"notes": ["The free electrons' plasma energy is 2.07 eV (2.3 along a, 2.5 along b and 1.2 along c). The plasmon is given for light polarised along b, where the crystal conducts best. That polarisation's ε₁ first rises through zero at 1.16 eV, but with an ε₂ of 4.8 that is too damped to count as a plasmon. With such a loss a zero counts only if its width is under a fifth of its energy, and this one's width is 0.60 eV. The lowest zero that is sharp, or has little loss, is the plasmon at 12.09 eV.", "Up to 8 eV, the mean ε₂ of the transitions between bands has a local peak of 10 at 3.4 eV. For light polarised along b, the ε₂ of the transitions between bands is already over 1 at 0.3 eV, the lowest energy that is looked at, so no onset is given. A clear window, in which it stays under 1 just above the plasmon, is looked for only where the plasmon lies under 5 eV.", "At 633 nm, depending on the polarisation, it reflects 24% along a, 25% along b and 30% along c, a contrast of 6 points.", "Between 0.5 and 5 eV, a small sphere of it in water absorbs with its most prominent peak at 1.23 eV, where its cross-section for each volume is 16 μm² per μm³ and ε is −2.5 + 4.7i for the polarisation that absorbs most. By 5 eV that cross-section has risen further, to 45. The sphere's plasmon needs ε₁ near −3.5 and a small ε₂.", "From 0.82 eV to 0.99 eV the crystal is hyperbolic: ε₁ is negative for one polarisation and positive for another, and in both larger in size than ε₂. The loss matters least at 0.86 eV, where ε is −16 + 15i along a, −8.3 + 6.7i along b and 9.0 + 7.4i along c. Its lower end is set by the positive ε₁, and just beyond it ε is 7.3 + 7.5i along c. Its upper end is set by the negative ε₁, and just beyond it ε is −9.0 + 9.0i along a."]}, "run_times": {"this_property": ["r²SCAN+rVV10 single point with independent-particle optics (16 atoms, 180 k-points, 294 bands, k·p interpolation between the k-points): 3.3 min on 16 vCPUs (Intel Xeon)."]}}